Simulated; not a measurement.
{"formula": "BeCN2", "space_group": "I-42d", "property": "point defect", "of": {"defect": "Be vacancy"}, "method": {"name": "r²SCAN supercell at one k-point, searched from several starting structures in PBEsol, corrected for its size, and set against HSE06's band edges", "program": "VASP 6.6.1, with our DFT code for the band edges and the permittivity, and pydefect 0.10.1 for the correction", "known_error": "This sort of defect wasn't checked systematically, but donors' levels deeper than 0.1 eV were 0.4 eV from measured ones on average, and anion vacancies' 0.6 eV, and localised holes were up to 0.8 eV too deep; formation energies were 0.5 eV off for Schottky and Frenkel pairs, nearly all in halides, and a like calculation of neutral oxygen vacancies was 0.8 eV off."}, "notes": ["Charges from +4 to −2 were calculated, in a supercell of 128 atoms whose images lie 10.9 Å apart. There, at one mean-value k-point, away from Γ, VASP relaxed 45 defect structures with PBEsol, and then, with r²SCAN, the best at each charge that the defect held. A relaxation stops, often at its first step in the second functional, once it is predicted to gain under 4 meV more in the first or 8 meV in the second, and that gain is counted. One that runs out of steps may have up to 50 meV left. The size correction (after Kumagai and Oba) uses a static permittivity of 5.3 to 9.0 by axis.", "At a charge of 0 or above, the vacancy's holes can bond the anions around it in many ways. So further starting structures brought those anions together, or moved one towards the empty site. The most promising new structures, if any, were also relaxed in r²SCAN, and count where it finds them clearly lower. A still lower one isn't ruled out.", "The remaining notes are on the crystal's structure and ground state.", "The gap in r²SCAN is typically 20 to 30% too narrow, by our tests."], "caution": "Some of these results are doubtful; see the notes after them.", "values": {"host_band_gap_eV": 5.8, "stable_charges": null, "transition_levels": [{"charges": "0/-1", "above_valence_band_eV": null, "below_conduction_band_eV": null}, {"charges": "-1/-2", "above_valence_band_eV": 2.39, "below_conduction_band_eV": 3.41, "kind": "hole localised at the defect"}], "formation_energy_with_fermi_level_at_valence_band_top_eV": {"+2": 3.98, "+1": 4.45, "0": null, "-1": 5.72, "-2": 8.11}, "formation_energy_with_fermi_level_in_mid_gap_eV": 2.31, "growth_for_these_energies": {"chemical_potentials_from_elements_at_0_K_eV": {"Be": -1.98}, "in_equilibrium_with": ["elemental C", "solid Be₃N₂ from the Materials Project"]}, "unpaired_electrons": {"-1": 1, "-2": 0}, "capture_of_a_carrier": {"charge_before": -1, "captures": "electron", "zero_phonon_line_eV": 3.41, "relaxation_energy_eV": 0.71, "mean_phonon_energy_meV": 97, "huang_rhys_factor": 7.3, "classical_barrier_to_nonradiative_capture_eV": 2.59, "emission_peak_if_radiative_eV": 2.7, "emission_width_at_300_K_eV": 0.63}}, "structure": {"cell": {"a": 7.723, "c": 5.052}, "sites": [["Be", "8d", 0.0525, 0.25, 0.125], ["C", "8d", 0.5625, 0.25, 0.125], ["N", "16e", 0.0708, 0.6977, 0.3977]], "relaxed_in": "r²SCAN", "starting_structure": "a guess, made by putting other elements into another crystal's structure, and relaxing or resizing it with learned potentials"}, "ground_state": {"method": "r²SCAN", "program": "our DFT code", "energy_above_hull_meV_per_atom": 61, "magnetic_order": "none"}, "notes_on_the_results": {"notes": ["Aligned by the mean electrostatic potential, HSE06's valence-band top lies 0.56 eV below r²SCAN's, and its conduction-band bottom 0.34 eV above r²SCAN's, whose gap is 4.90 eV with the supercell's settings. Unless it is said below, a deep level stays put while those edges move, so its depth changes by that edge's shift.", "The level (0/−1) isn't given: a further hole may well be held like the one before it, but this method can't show how deeply. At the level (−1/−2) the hole is localised on and around one N (one with 2 Be and 1 C neighbours). Its energy is taken from the orbital that it empties, in the distorted cell with that orbital filled, since r²SCAN would spread it out, and moves with the valence-band top from r²SCAN to HSE06.", "At a charge of −2, its 4 nearest N (at first 1.72 to 1.78 Å away) move about 0.35 Å outwards. At a charge of +1, with one unpaired electron and 81% of the atoms' spin on four N, its 4 nearest N (at first 1.72 to 1.78 Å away) move by up to 0.5 Å outwards and 0.7 Å inwards, and two N have formed a bond of 1.34 Å. At a charge of +2, one N atom nearby moves 1.9 Å, into the empty site, and then has 3 N at 1.42 to 1.52 Å. At a charge of −1 the defect has the localised hole. 44% of its orbital is on one N, with 40% on another N nearby. The first N's bond to C, of 1.25 Å, shortens by 0.01 Å, and its 2 bonds to Be, of 1.67 to 1.71 Å, lengthen by between 0.11 and 0.16 Å.", "By these energies the crystal can't form from N₂ at 1000 K and 1 bar (−1.03 eV for N), so the growth that needs the least of that gas is taken, whether or not it is the best.", "At a charge of −1 the defect can capture an electron from the conduction-band bottom, which frees 3.41 eV. The atoms then move, by 1.0 amu^½ Å in mass-weighted distance, and give 0.71 eV to phonons, so the emission peaks at 2.70 eV. Of that relaxation, 0.26 eV is the correction for the cell's size, mostly for the ions' polarisation beyond it. The motion and its forces are only those within the cell. By the forces that set off that motion, the phonons' mean energy is 97 meV, and so the Huang–Rhys factor is 7.3. That makes the band 0.62 eV wide at half its height in the cold, and 0.63 eV at 300 K. The two states' parabolas cross 2.6 eV up, which is the classical barrier to capture without light. Any error in HSE06's gap passes into these energies. Stiff modes rule the phonons' mean energy, so the Huang–Rhys factor is a lower bound. The electron is taken from its band's edge, though by this method it first traps itself in this crystal, by 1.07 eV, which would lower the zero-phonon line by as much. In our tests in GaN, this method's emission peaks were 0.15 to 0.9 eV too low.", "These further numbers aren't settled. A state at a charge of 0 isn't counted, since this method can't put a further, loosely held hole on the same footing as the trapped first one. If it is counted, then by r²SCAN's own states, at +4, +3, +2, +1, 0, −1 and −2, without the trapped one, (+2/0) lies 0.42 eV above the valence-band top, and (0/−1) lies 1.27 eV above the valence-band top.", "By this method a hole also traps itself in the perfect crystal, by 0.51 eV, so no more than the rest of its depth binds it to the defect. Whether a charge more positive than 0 is stable isn't known, since that turns on an energy that this method can't give.", "These numbers aren't settled, and are only for information. The charges that came out stable are +2, +1, −1 and −2. With the Fermi level at the valence-band top, the formation energy came out at 5.47 eV or less at a charge of 0. A bound isn't a run's energy, but that of the next charge with a weakly bound carrier added. Counted from the valence-band top, the runs put the level (+2/+1) at 0.47 eV and the level (+1/−1) at 0.63 eV.", "With the Fermi level less than 1.75 eV below the conduction-band bottom its energy is below zero, so it would form until it had pushed the Fermi level back.", "At a charge of +2 it has in effect become N on Be's site beside a vacancy of N. No barrier to that change was calculated, so a plain vacancy may persist, with other levels. Only the nearest neighbours are listed, so longer bonds may be left out. HSE06 often makes so wide a gap too narrow, by a few tenths of an eV or, in the widest, by over 2 eV, so levels may lie further from one edge or both than is given, and one just inside the true gap may be missed. The edges' error also passes into the formation energies of charged states, and of those with a shallow or localised carrier.", "The remaining notes are on the crystal's structure and ground state.", "The crystal lies 61 meV per atom above another structure of this formula, one from our own calculations in space group Cmc2_1."]}, "run_times": {"this_property": ["Our DFT code, r²SCAN single point (16 atoms, 81 k-points): 6 s on 4 vCPUs (AMD EPYC).", "Our DFT code, HSE06 single point with band energies (16 atoms, 45 k-points, bands at 3 k-points): 34 s on 16 vCPUs (AMD EPYC).", "Our DFT code, r²SCAN single point with band energies (16 atoms, 6×6×6 k-mesh, bands at 4 k-points): 9 s on 4 vCPUs (AMD EPYC).", "Our DFT code, r²SCAN DFPT Γ-point phonons, permittivity and Born charges with their ground state (16 atoms, 81 k-points, further k-points of its own for the field's response): 21 s on 16 vCPUs (AMD EPYC).", "pydefect, finite-size charge corrections, 53 runs: 2 to 8 s each on 4 vCPUs, summing to 2.5 min.", "Its runs, timed or not, include those on the perfect crystal, and any on an element, but not those behind its hull of competing phases."]}}